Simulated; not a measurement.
{"formula": "SrPd4Cu2Ga", "space_group": "R-3m", "property": "orbital make-up of the electronic states", "method": {"name": "r²SCAN, with Löwdin's projections of the states", "program": "our DFT code", "known_error": "In our tests on 61 crystals, our DFT code and VASP agreed within 0.05 eV on a centre and 1 point on a share nine times in ten, but another choice of orbitals often changes a share by 10 to 60% of itself, and typically moves a centre by 0.1 eV, or by 0.3 for an early metal's d and 0.7 for a metal's p."}, "notes": ["Our DFT code projects the states on free atoms' orbitals, made orthogonal by Löwdin's method, and our own script averages over energy, so counts and shares are approximate.", "A shell's centre is the mean energy of the middle 80% of its filled states, over all its element's atoms, and its marks are the means around their 10% and 90% points. Its count includes its share of the bonds, so a formally empty shell has one too.", "Energies are from the Fermi level, and states are counted down to −12 eV, or −17 for Ga 4s and Ga 4p. A shell may have gaps between its marks, so its centre is a mean and needn't be a level. Weight in a distant band can pull a mark far out, and the centre too.", "Densities of states are of both spins, and are converged to about 5%, except beside narrow peaks and in dips. Those at the Fermi level are averaged over about 0.1 eV, so beside a steep edge they take in its tail.", "The rest of the states lies in shells that aren't named, such as most elements' outer s, or in no orbital, as between the atoms. Most metals' empty p shells aren't projected on, so their neighbours' counts and shares take in part of that weight.", "The empty d shell of Sr is projected on for the shares, and not for the counts.", "The d shell of Sr is wide enough to take in part of the neighbours' states, so its weight at the Fermi level can be too high."], "values": {"filled_shells": {"Pd 4d": {"electrons_per_atom": 9.5, "centre_eV": -3.05, "lower_mark_eV": -4.7, "upper_mark_eV": -1.4}, "Cu 3d": {"electrons_per_atom": 9.8, "centre_eV": -2.41, "lower_mark_eV": -4.0, "upper_mark_eV": -1.4}, "Ga 4s": {"electrons_per_atom": 1.2, "centre_eV": -7.12, "lower_mark_eV": -8.9, "upper_mark_eV": -1.2}, "Ga 4p": {"electrons_per_atom": 2.1, "centre_eV": -4.22, "lower_mark_eV": -5.9, "upper_mark_eV": -0.8}}, "states_at_the_fermi_level_per_eV_per_atom": 0.26, "mean_states_per_eV_per_atom_in_ranges_from_the_fermi_level": {"−1.5 to 0 eV": 0.67, "−0.3 to 0 eV": 0.24, "0 to 0.3 eV": 0.32, "0 to 1.5 eV": 0.38}, "shares_at_the_fermi_level_percent": {"Pd 4d": 27, "Ga 4p": 16, "Sr 4d": 10, "Cu 3d": 8, "Ga 4s": 4, "the rest": 35}, "states_at_the_fermi_level_per_eV_per_atom_of_its_element": {"Sr 4d": 0.2, "Pd 4d": 0.14, "Cu 3d": 0.082, "Ga 4s": 0.082, "Ga 4p": 0.32}}, "structure": {"cell": {"a": 4.256, "c": 26.251}, "sites": [["Sr", "3a", 0, 0, 0], ["Pd", "6c", 0, 0, 0.133], ["Pd", "6c", 0, 0, 0.4073], ["Cu", "6c", 0, 0, 0.2388], ["Ga", "3b", 0, 0, 0.5]], "relaxed_in": "r²SCAN", "starting_structure": "a calculated one from the Alexandria database"}, "ground_state": {"method": "r²SCAN", "program": "our DFT code", "energy_above_hull_meV_per_atom": 105, "magnetic_order": "none"}, "notes_on_the_results": {"notes": ["Within 1.5 eV of the Fermi level the density of states, per eV and atom and averaged over about 0.1 eV, is highest (1.75) at −1.10 eV. Within 1.5 eV of the Fermi level it is lowest (0.23) at −0.15 eV."]}, "run_times": {"this_property": ["Our DFT code, r²SCAN single point with density of states, 2 runs (8 atoms, 10×10×10 k-mesh, 18×18×18 k-mesh for the density of states): 23 to 36 s each on 16 vCPUs.", "Of these, the runs added for the analysis of the shells (methods run: r²SCAN) used 9.6 vCPU-minutes.", "Of these, the runs added for the analysis of the Fermi level (methods run: r²SCAN) used 6.1 vCPU-minutes.", "A calculation may also rest on runs that weren't added for it."]}}